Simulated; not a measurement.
{"formula": "Ni2PdO4", "space_group": "Cmmm", "property": "orbital make-up of the electronic states", "method": {"name": "r²SCAN+U (U = 2.4 eV on Ni), with Löwdin's projections of the states", "program": "our DFT code", "known_error": "In our tests on eleven compounds of Cr to Ni, VASP's U, which acts on other orbitals than our DFT code's, gave the d states 1 to 9 points more of the valence edge, in one made the lowest empty state another band's, and moved the d states' centre up by up to 0.4 eV and the anion's p down by up to 0.6 in the five where those were compared, while another choice of orbitals often changes a share by 10 to 60% of itself."}, "notes": ["Our DFT code projects the states on free atoms' orbitals, made orthogonal by Löwdin's method, and our own script averages over energy, so counts and shares are approximate.", "A shell's centre is the mean energy of the middle 80% of its filled states, over all its element's atoms, and its marks are the means around their 10% and 90% points. Its count includes its share of the bonds, so a formally empty shell has one too.", "What a shell has below the lowest energy that is counted, as in the 2s bands of N, O and F, is left out, so its count can be short.", "Energies are from the valence-band top, and states are counted down to −12 eV. A shell may have gaps between its marks, so its centre is a mean and needn't be a level. Weight in a distant band can pull a mark far out, and the centre too.", "The U lowers the filled states of the shell that it acts on and raises the empty ones, so these figures depend on its size.", "The shares of the highest filled and the lowest empty state are means over any states that are degenerate with them. Those within 0.3 eV can differ, since a flatter band nearby can outweigh that state.", "The rest of the states lies in shells that aren't named, such as most elements' outer s, or in no orbital, as between the atoms. Most metals' empty p shells aren't projected on, so their neighbours' counts and shares take in part of that weight.", "The remaining notes are on the crystal's structure and ground state.", "In our tests on oxides of divalent Mn or Ni, the gap in r²SCAN with a U was mostly too narrow, by up to 1.8 eV.", "r²SCAN+U can choose the wrong magnetic order, or give one to a crystal that really has none."], "values": {"filled_shells": {"Ni 3d": {"electrons_per_atom": 8.2, "centre_eV": -2.68, "lower_mark_eV": -5.3, "upper_mark_eV": -1.0}, "Pd 4d": {"electrons_per_atom": 7.9, "centre_eV": -3.72, "lower_mark_eV": -6.3, "upper_mark_eV": -0.7}, "O 2p": {"electrons_per_atom": 5.0, "centre_eV": -3.2, "lower_mark_eV": -6.0, "upper_mark_eV": -0.7}}, "shares_within_0.3_eV_of_the_valence_band_top_percent": {"O 2p": 62, "Pd 4d": 21, "Ni 3d": 14, "the rest": 2}, "shares_within_0.3_eV_of_the_conduction_band_bottom_percent": {"Pd 4d": 45, "O 2p": 45, "Ni 3d": 1, "the rest": 8}, "shares_of_the_highest_filled_state_percent": {"O 2p": 68, "Ni 3d": 16, "Pd 4d": 15, "the rest": 1}, "shares_of_the_lowest_empty_state_percent": {"Pd 4d": 49, "O 2p": 40, "the rest": 11}}, "structure": {"cell": {"a": 5.885, "b": 8.462, "c": 2.998}, "sites": [["Ni", "4e", 0.25, 0.25, 0], ["Pd", "2c", 0.5, 0, 0.5], ["O", "4g", 0.2756, 0, 0], ["O", "4j", 0, 0.2643, 0.5]], "relaxed_in": "r²SCAN+U (U = 2.4 eV on Ni)", "starting_structure": "a calculated one from the Alexandria database"}, "ground_state": {"method": "r²SCAN+U", "program": "our DFT code", "energy_above_hull_meV_per_atom": 13, "magnetic_order": "antiferromagnetic"}, "run_times": {"this_property": ["Our DFT code, r²SCAN+U single point with density of states (7 atoms, 225 k-points, 2,736-point k-mesh for the density of states, spin-polarised): 17 s on 16 vCPUs (AMD EPYC)."]}}